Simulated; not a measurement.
{"formula": "Rb2AgNbS4", "space_group": "Fddd", "property": "surface energy and band edges", "of": {"face": "(0 0 1)", "termination": "Rb, with 2 S at 0.28 Å beneath it as cut"}, "method": {"name": "r²SCAN+rVV10 on a slab, with HSE06 for the band edges that are marked so", "program": "dft", "known_error": "In our tests on ten faces, ionisation energies were on average 0.4 eV off in HSE06 and 0.8 in r²SCAN, and up to 1.1 and 1.7 too low (MgO), and seven faces' affinities 0.3 and 0.4 eV off on average, and up to 0.9 and 1.2; the surface energy is untested."}, "notes": ["The cut breaks 10.1 Rb–S (3.43 Å) bonds per nm², for the two new faces together.", "The slab is bare and stoichiometric. A learned potential (PET-OMat) chose its cut and starting positions, from which r²SCAN+rVV10 relaxed it, with its middle held. A reconstruction may have been missed.", "The remaining notes are on the crystal's structure and ground state.", "r²SCAN+rVV10 puts Cu's and Ag's filled d levels too high, so such a compound's gap is typically 0.6 to 1.1 eV too narrow, and can close."], "values": {"surface_energy_J_per_m2": 0.2, "ionisation_energy_eV": 4.94, "electron_affinity_eV": 2.47, "ionisation_energy_hse06_eV": 5.3, "electron_affinity_hse06_eV": 2.17, "gap_at_face_eV": 2.47, "tensile_surface_stress_averaged_over_directions_N_per_m": 0.1, "outer_atoms_move_out_from_slab_middle_A": {"Rb": -0.08}}, "structure": {"origin_choice": 2, "cell": {"a": 5.906, "b": 13.459, "c": 23.266}, "sites": [["Rb", "16g", 0.125, 0.125, 0.4443], ["Ag", "8a", 0.125, 0.125, 0.125], ["Nb", "8b", 0.125, 0.125, 0.625], ["S", "32h", 0.0917, 0.2737, 0.9322]], "relaxed_in": "r²SCAN+rVV10", "starting_structure": "a measured one from the Crystallography Open Database", "slab": {"atoms": 32, "thickness_A": 23.3, "surface_cell": {"a": 5.91, "b": 7.35, "gamma": 66.3}}}, "ground_state": {"method": "r²SCAN+rVV10", "program": "dft", "energy_above_hull_meV_per_atom": 0, "magnetic_order": "none"}, "run_times": {"this_property": ["The learned potential PET-OMat, first guess at the structure, which DFT may not use (16 atoms): 11 s on 4 vCPUs (AMD EPYC).", "The learned potential PET-OMat, screening and relaxations of candidate slabs, 3 runs (at most 128 atoms): from 49 s (1 face) to 4.1 min (15 faces) on 16 vCPUs, summing to 5.8 min.", "r²SCAN+rVV10 relaxation in a fixed cell, 6 runs (cell with vacuum): from 11 s (16 atoms, 9 k-points, 5 steps) to 35 s (48 atoms, 6 k-points, 5 steps) on 16 vCPUs (AMD EPYC), summing to 2.4 min.", "r²SCAN+rVV10 single point, 7 runs: from 14 s (16 atoms, 6 k-points, cell with vacuum) to 25 s (32 atoms, 3 k-points, cell with vacuum) on 4 vCPUs (AMD EPYC), summing to 2.3 min.", "r²SCAN+rVV10 single point, 5 runs (cell with vacuum): from 15 s (32 atoms, 12 k-points) to 30 s (48 atoms, 8 k-points) on 16 vCPUs (AMD EPYC), summing to 1.7 min.", "r²SCAN+rVV10 single point with band energies, 3 runs (cell with vacuum): from 36 s (32 atoms, 12 k-points, bands at 29 k-points) to 59 s (48 atoms, 8 k-points, bands at 22 k-points) on 16 vCPUs (AMD EPYC), summing to 2.4 min.", "r²SCAN+rVV10 single point with band energies (16 atoms, 24 k-points, bands at 1 k-point): 15 s on 4 vCPUs (AMD EPYC).", "HSE06 single point with band energies (16 atoms, 24 k-points, bands at 2 k-points): 38 s on 16 vCPUs (AMD EPYC).", "HSE06 single point, 3 runs (cell with vacuum): from 21 s (16 atoms, 6 k-points) to 39 s (32 atoms, 3 k-points) on 16 vCPUs (AMD EPYC), summing to 96 s.", "Together these used 4.1 vCPU-hours.", "These runs were for 3 cuts of its faces together."]}}